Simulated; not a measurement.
{"material": "HfNBr on MoTe₂", "family": "stacked monolayers of unlike semiconductors", "design": {"first": "MoTe2", "second": "HfNBr"}, "what": "The band offsets of one monolayer on another. The barrier for an electron is the second sheet's conduction edge less the first's, and for a hole the first's valence edge less the second's. Where a sheet's two faces are of different elements, the one named last faces the other sheet. A polar sheet's free structure may be given either way up. No sheet's stability was tested. Structures are Cartesian, in Å.", "method": "Each free sheet is relaxed in r²SCAN+rVV10 within its structure type, after a rough relaxation in PBEsol. Its band edges against the vacuum are HSE06's, with r²SCAN's shift by spin–orbit coupling. A slightly strained common cell, relaxed in r²SCAN+rVV10, adds the dipole that joining makes. It stands for a twisted or incommensurate stack, on which the spacing and binding depend. The sheets' mixing of states and screening of each other are left out, as are excitons, and an alloy is one ordered cell. All is in VASP, without spin polarisation.", "check_against_measurements": {"summary": "No barrier for electrons was scored against a measurement in this family. Five between dichalcogenides of Mo, W or Pt were missed by 0.07 eV on average (Baranowski 2017, Li 2021, Catanzaro 2023, Zhao 2024, Zhang 2025). The one that was found for another sheet, from MoS₂ into BN, is converted from two measurements for holes that disagree (Xing 2020, Huberich 2026), and the calculation is 1.3 eV under their mean. The barrier for holes failed its check, mostly through doubtful measurements that it missed by up to 2.8 eV, as from WSe₂ into SnS₂ (Zribi 2019). It was 0.4 to 0.5 eV too small into BN from three dichalcogenides (Ulstrup 2019, Sushko 2020, Magorrian 2022), and 0.4 too large from MoSe₂ into PbI₂ (Xiao 2020). From WS₂ into GaS it is 0.97 eV, against 0.58 for stoichiometric GaS and 0.92 for a sulphur-poor film (Lu 2021). The least change below is a guess from those misses. No binding energy was checked.", "properties": {"barrier for electrons": {"bar": "unchecked", "least_change_taken_as_resolved": "0.6 eV"}}, "failed": {"barrier for holes": "an error in a change of 1.12 eV, against a bar of 0.35 and 1.07 for predicting no change, mostly through three doubtful measurements among nine"}}, "caution": "Some of these results are doubtful; see the notes after them.", "first": {"name": "MoTe2", "formula": "MoTe2", "structure_type": "trigonal prisms, like MoS₂", "edges_against_the_facing_vacuum_eV": {"r2SCAN": {"valence": -5.036, "conduction": -3.867}, "HSE06": {"valence": -5.216, "conduction": -3.713}, "HSE06_with_spin_orbit_shift": {"valence": -5.084, "conduction": -3.716}}, "edges_in_this_cell's_zone": ["K", "K"], "gap_eV": 1.367, "least_direct_gap_eV": 1.367, "vacuum_rise_from_far_to_facing_side_eV": 0.0, "before_relaxing": {"symbols": ["Te", "Mo", "Te"], "cell": [[3.5894, 0.0, 0.0], [-1.7947, 3.108512, 0.0], [0.0, 0.0, 17.58497]], "positions": [[0.0, 2.072341, 7.0], [0.0, 0.0, 8.792485], [0.0, 2.072341, 10.58497]]}, "relaxed": {"symbols": ["Te", "Mo", "Te"], "cell": [[3.542262, 0.0, 0.0], [-1.771131, 3.067689, 0.0], [0.0, 0.0, 17.591053]], "positions": [[-0.0, 2.045126, 7.0], [-0.0, 0.0, 8.795526], [-0.0, 2.045126, 10.591053]]}}, "second": {"name": "HfNBr", "formula": "HfNBr", "structure_type": "like β-ZrNCl", "edges_against_the_facing_vacuum_eV": {"r2SCAN": {"valence": -6.532, "conduction": -4.19}, "HSE06": {"valence": -6.974, "conduction": -3.95}, "HSE06_with_spin_orbit_shift": {"valence": -6.949, "conduction": -3.977}}, "edges_in_this_cell's_zone": ["0.17 Å⁻¹ from Γ", "K"], "gap_eV": 2.972, "least_direct_gap_eV": 3.448, "vacuum_rise_from_far_to_facing_side_eV": 0.0, "before_relaxing": {"symbols": ["Br", "Hf", "N", "N", "Hf", "Br"], "cell": [[3.62, 0.0, 0.0], [-1.81, 3.135012, 0.0], [0.0, 0.0, 20.620879]], "positions": [[1.81, 1.045004, 7.0], [0.0, 0.0, 9.010439], [-0.0, 2.090008, 9.460439], [0.0, 0.0, 11.160439], [-0.0, 2.090008, 11.610439], [1.81, 1.045004, 13.620879]]}, "relaxed": {"symbols": ["Br", "Hf", "N", "N", "Hf", "Br"], "cell": [[3.603052, 0.0, 0.0], [-1.801526, 3.120334, 0.0], [0.0, 0.0, 20.526347]], "positions": [[1.801526, 1.040111, 7.0], [0.0, -0.0, 8.972012], [0.0, 2.080223, 9.402258], [0.0, -0.0, 11.124088], [0.0, 2.080223, 11.554334], [1.801526, 1.040111, 13.526347]]}}, "alignment": "type II, with electrons in HfNBr and holes in MoTe₂, 1.00 eV apart", "barriers_from_first_into_second_eV": {"electron": -0.363, "hole": 1.968}, "stack": {"principal_strains": [[0.0086, 0.0086], [-0.0084, -0.0084]], "spacing_A": 3.706, "rigid_binding_meV_per_A2": 15.1, "rise_of_second_sheet_by_the_dipole_eV": -0.102, "before_relaxing": {"symbols": ["Te", "Mo", "Te", "Te", "Mo", "Te", "Te", "Mo", "Te", "Te", "Mo", "Te", "Te", "Mo", "Te", "Te", "Mo", "Te", "Te", "Mo", "Te", "Br", "Hf", "N", "N", "Hf", "Br", "Br", "Hf", "N", "N", "Hf", "Br", "Br", "Hf", "N", "N", "Hf", "Br", "Br", "Hf", "N", "N", "Hf", "Br", "Br", "Hf", "N", "N", "Hf", "Br", "Br", "Hf", "N", "N", "Hf", "Br", "Br", "Hf", "N", "N", "Hf", "Br"], "cell": [[9.452704, 0.0, 0.0], [-4.726352, 8.186281, 0.0], [0.0, 0.0, 27.5824]], "positions": [[4.051159, 0.779646, 7.0], [6.076738, 1.169469, 8.795526], [4.051159, 0.779646, 10.591053], [3.375966, 4.288052, 7.0], [5.401546, 4.677875, 8.795526], [3.375966, 4.288052, 10.591053], [0.675193, 1.949115, 7.0], [2.700773, 2.338937, 8.795526], [0.675193, 1.949115, 10.591053], [2.700773, 7.796458, 7.0], [0.0, 0.0, 8.795526], [2.700773, 7.796458, 10.591053], [0.0, 5.457521, 7.0], [2.02558, 5.847344, 8.795526], [0.0, 5.457521, 10.591053], [6.751932, 3.118583, 7.0], [-0.675193, 3.508406, 8.795526], [6.751932, 3.118583, 10.591053], [-3.375965, 6.62699, 7.0], [-1.350386, 7.016812, 8.795526], [-3.375965, 6.62699, 10.591053], [0.31, 5.627521, 20.5824], [1.660387, 7.186812, 18.610388], [2.33558, 5.237698, 18.180142], [1.660387, 7.186812, 16.458312], [2.33558, 5.237698, 16.028066], [0.31, 5.627521, 14.056053], [3.010773, 3.288584, 20.5824], [4.361159, 4.847875, 18.610388], [5.036352, 2.89876, 18.180142], [4.361159, 4.847875, 16.458312], [5.036352, 2.89876, 16.028066], [3.010773, 3.288584, 14.056053], [5.711545, 0.949646, 20.5824], [7.061932, 2.508937, 18.610388], [7.737125, 0.559823, 18.180142], [7.061932, 2.508937, 16.458312], [7.737125, 0.559823, 16.028066], [5.711545, 0.949646, 14.056053], [6.386739, 4.458052, 20.5824], [-1.715579, 6.017344, 18.610388], [-1.040386, 4.068229, 18.180142], [-1.715579, 6.017344, 16.458312], [-1.040386, 4.068229, 16.028066], [6.386739, 4.458052, 14.056053], [-0.365193, 2.119115, 20.5824], [0.985193, 3.678406, 18.610388], [1.660387, 1.729291, 18.180142], [0.985193, 3.678406, 16.458312], [1.660387, 1.729291, 16.028066], [-0.365193, 2.119115, 14.056053], [-2.390772, 7.966459, 20.5824], [3.685966, 1.339469, 18.610388], [-0.365193, 7.576635, 18.180142], [3.685966, 1.339469, 16.458312], [-0.365193, 7.576635, 16.028066], [-2.390772, 7.966459, 14.056053], [3.685966, 6.79699, 20.5824], [0.31, 0.17, 18.610388], [5.711546, 6.407166, 18.180142], [0.31, 0.17, 16.458312], [5.711546, 6.407166, 16.028066], [3.685966, 6.79699, 14.056053]]}, "relaxed": {"symbols": ["Te", "Mo", "Te", "Te", "Mo", "Te", "Te", "Mo", "Te", "Te", "Mo", "Te", "Te", "Mo", "Te", "Te", "Mo", "Te", "Te", "Mo", "Te", "Br", "Hf", "N", "N", "Hf", "Br", "Br", "Hf", "N", "N", "Hf", "Br", "Br", "Hf", "N", "N", "Hf", "Br", "Br", "Hf", "N", "N", "Hf", "Br", "Br", "Hf", "N", "N", "Hf", "Br", "Br", "Hf", "N", "N", "Hf", "Br", "Br", "Hf", "N", "N", "Hf", "Br"], "cell": [[9.452704, 0.0, 0.0], [-4.726352, 8.186281, 0.0], [0.0, 0.0, 27.838594]], "positions": [[4.050902, 0.780046, 7.000075], [6.07482, 1.169266, 8.784064], [4.049904, 0.78113, 10.572314], [3.376872, 4.288589, 7.00009], [5.403687, 4.677372, 8.784592], [3.378263, 4.293253, 10.566671], [0.675929, 1.948546, 7.000531], [2.703311, 2.340388, 8.783602], [0.681627, 1.949119, 10.566346], [2.700791, 7.797146, 7.000597], [-0.000149, -0.00094, 8.78578], [2.696802, 7.79975, 10.570301], [-0.000568, 5.457741, 7.0], [2.026312, 5.849157, 8.782522], [-0.003412, 5.455614, 10.557657], [6.751361, 3.118063, 7.000002], [-0.676087, 3.505231, 8.782206], [6.752756, 3.113763, 10.570609], [-3.376385, 6.626917, 7.000917], [-1.353051, 7.019058, 8.783817], [-3.37727, 6.624429, 10.572525], [0.309948, 5.627594, 20.838127], [1.660738, 7.187174, 18.859467], [2.335699, 5.237895, 18.419338], [1.66121, 7.187974, 16.694583], [2.335498, 5.237761, 16.25538], [0.314545, 5.629204, 14.286528], [3.010872, 3.288881, 20.837293], [4.361446, 4.84787, 18.859201], [5.03559, 2.898324, 18.419422], [4.361223, 4.84652, 16.693891], [5.036022, 2.89834, 16.25373], [3.007764, 3.281221, 14.275265], [5.711278, 0.949271, 20.838374], [7.061486, 2.509012, 18.859529], [7.737321, 0.560336, 18.419119], [7.060495, 2.509791, 16.694734], [7.736753, 0.560726, 16.253414], [5.715834, 0.949838, 14.268009], [6.38696, 4.45812, 20.83846], [-1.716075, 6.017783, 18.859017], [-1.040336, 4.068514, 18.41935], [-1.716059, 6.017534, 16.693845], [-1.040582, 4.068323, 16.255498], [6.385165, 4.463526, 14.271107], [-0.365051, 2.118947, 20.838522], [0.985406, 3.678173, 18.859417], [1.660767, 1.728914, 18.418814], [0.98543, 3.678025, 16.694698], [1.660777, 1.729083, 16.253957], [-0.370664, 2.12079, 14.275746], [-2.390703, 7.966347, 20.83804], [3.686028, 1.339188, 18.859257], [-0.36496, 7.576236, 18.418872], [3.686771, 1.338635, 16.694031], [-0.364824, 7.576345, 16.254283], [-2.390751, 7.966764, 14.26915], [3.685993, 6.796933, 20.838594], [0.309805, 0.170005, 18.858814], [5.710778, 6.40757, 18.418344], [0.309521, 0.170038, 16.692676], [5.711213, 6.406819, 16.252494], [3.689482, 6.793215, 14.270728]]}}, "notes_on_the_results": {"warnings": ["One barrier is too near zero for this method to settle the type of alignment."]}, "run_times": ["r²SCAN+rVV10 relaxation of a free sheet in VASP, on 9×9 k-points, 2 runs (3 to 6 atoms): 271 to 407 s each on 16 vCPUs (AMD EPYC, Intel Xeon).", "r²SCAN and HSE06 bands of a free sheet in VASP, on 18×18 k-points, 2 runs (3 to 6 atoms): 262 to 1,938 s each on 16 vCPUs (AMD EPYC, Intel Xeon).", "r²SCAN bands of a free sheet with spin–orbit coupling in VASP, on 36×36 k-points, 2 runs (3 to 6 atoms): 440 to 774 s each on 16 vCPUs (AMD EPYC, Intel Xeon).", "r²SCAN+rVV10 search for the stack's spacing in VASP, on 3×3 k-points (63 atoms): 2,269 s on 16 vCPUs (Intel Xeon).", "r²SCAN+rVV10 relaxation of the stack in VASP, on 3×3 k-points (63 atoms): 3,323 s on 16 vCPUs (AMD EPYC).", "r²SCAN+rVV10 energy and dipole of the stack in VASP, on 3×3 k-points (63 atoms): 1,397 s on 16 vCPUs (AMD EPYC).", "r²SCAN+rVV10 energy and dipole of the stack's lower sheet in VASP, on 3×3 k-points (21 atoms): 573 s on 16 vCPUs (AMD EPYC).", "r²SCAN+rVV10 energy and dipole of the stack's upper sheet in VASP, on 3×3 k-points (42 atoms): 965 s on 16 vCPUs (AMD EPYC)."]}